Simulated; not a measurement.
{"formula": "LaMnCuP2", "space_group": "I-4m2", "property": "Bader charges", "method": {"name": "r²SCAN, with Bader's analysis of the density", "program": "our DFT code", "known_error": "In our tests on over 100 crystals, our DFT code's and VASP's mean charges of an element differed by 0.01 e in the median, and by about 0.3 e at most, in perchlorates, where our DFT code's match a calculation with all the electrons."}, "notes": ["A Bader charge is not an oxidation state: in a salt it's usually smaller, and in an alloy it also counts how the atoms share the space.", "Our own script averages the atoms' charges, and gives any maximum of the density on a bond between two like atoms of a non-metal or metalloid to those atoms.", "Electrons between the atoms, as in an electride, count as an atom's unless the density has a maximum there.", "The remaining notes are on the crystal's structure and ground state.", "r²SCAN can give a metal moments that are too large, or that the real one lacks, and can choose the wrong order."], "structure": {"cell": {"a": 3.873, "c": 11.967}, "sites": [["La", "2a", 0, 0, 0], ["Mn", "2c", 0, 0.5, 0.25], ["Cu", "2d", 0, 0.5, 0.75], ["P", "4e", 0, 0, 0.3657]], "relaxed_in": "r²SCAN", "starting_structure": "a calculated one from the Alexandria database"}, "values": {"mean_charges_e": {"La": 1.63, "Mn": 0.82, "Cu": 0.15, "P": -1.3}, "mean_basin_volumes_Å3": {"La": 21.7, "Mn": 11.6, "Cu": 12.7, "P": 21.9}}, "ground_state": {"method": "r²SCAN", "program": "our DFT code", "energy_above_hull_meV_per_atom": 0, "magnetic_order": "antiferromagnetic"}, "run_times": {"this_property": ["Our DFT code, r²SCAN single point with Bader charges (10 atoms, 640 k-points, spin-polarised): 26 s on 16 vCPUs (AMD EPYC)."]}}